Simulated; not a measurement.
{"series": "Exchange of hydroxide, oxide or water for C₂H₄O₂, to give M(V) with 2 × acetate, at a net charge of −1", "what_changes": "the element M", "about": "These values are gathered from the members' own records, and the series may have further members that aren't given here. A pair of members is compared in the methods that have both. The methods disagree on it if two put it in opposite orders, each by more than any stated margin, and it's otherwise too close to tell if one is within that margin. Signs are counted likewise. A percentage is null where the mean size is within the margin. Agreement between methods doesn't show that they're right.", "quantities": [{"quantity": "log₁₀ K of exchange, with 12 outer waters", "methods_and_checks": ["Single points in def2-TZVPD and SMD water, with any CCSD(T) in a local approximation (DLPNO) and near its basis limit, on B3LYP-D4's structures and vibrations of the lowest forms that a learned potential proposed, at 25 °C. Any CCSD(T) has ωB97M-V's outer waters. All methods share their arrangements, which scatter by about 6 kJ/mol a solute, so small differences between members may be chance. We found too few measured constants of this sort to check it. As a rough guide, this is the check of our binding constants. Against 553 binding constants that were measured, or follow from measured constants, ωB97M-V's values with 12 outer waters were 2.5 powers of ten off on average (50% of their mean size), with a mean error of +1.8.", {"for": ["Ta"], "about": "The local approximation can err more for a metal's oxo ions than for other species. On seven such reactions it was within 0.04 eV of canonical CCSD(T) for four, and off by 1.0, 2.2 and 2.3 powers of ten for the rest, the last being for HMnO₄'s pKa with no outer waters, which it puts at −2.0 against the canonical −4.3 (about 50% off)."}], "members": [{"member": "As", "note": "[AsO₂(C₂H₃O₂)(OH)]⁻ + C₂H₄O₂ ⇌ [AsO(C₂H₃O₂)₂(OH)₂]⁻. Its record lists a doubt.", "ωB97M-V": -4.3, "PBE0-D3(BJ)": -5.8, "r²SCAN-D4": -4.7, "CCSD(T)": -7.0}, {"member": "Ta", "note": "[Ta(C₂H₃O₂)(OH)₅]⁻ + C₂H₄O₂ ⇌ [TaO(C₂H₃O₂)₂(OH)₂(H₂O)]⁻ + H₂O.", "ωB97M-V": 1.3, "PBE0-D3(BJ)": 1.7, "r²SCAN-D4": 1.4}]}, {"quantity": "log₁₀ K of exchange, with no outer waters", "methods_and_checks": ["Single points in def2-TZVPD and SMD water, with any CCSD(T) in a local approximation (DLPNO) and near its basis limit, on B3LYP-D4's structures and vibrations of the lowest forms that a learned potential proposed, at 25 °C. Each species' form was chosen by ωB97M-V, allowing for outer waters, and so needn't be its lowest without them, or in another method. We found too few measured constants of this sort to check it. As a rough guide, this is the check of our binding constants. Against 553 binding constants that were measured, or follow from measured constants, ωB97M-V's values with no outer waters were 9.3 powers of ten off on average (185% of their mean size), with a mean error of +9.3.", {"for": ["Ta"], "about": "The local approximation can err more for a metal's oxo ions than for other species. On seven such reactions it was within 0.04 eV of canonical CCSD(T) for four, and off by 1.0, 2.2 and 2.3 powers of ten for the rest, the last being for HMnO₄'s pKa with no outer waters, which it puts at −2.0 against the canonical −4.3 (about 50% off)."}], "members": [{"member": "As", "note": "[AsO₂(C₂H₃O₂)(OH)]⁻ + C₂H₄O₂ ⇌ [AsO(C₂H₃O₂)₂(OH)₂]⁻. Its record lists a doubt.", "ωB97M-V": -4.0, "PBE0-D3(BJ)": -3.0, "r²SCAN-D4": -2.0, "LC-ωPBE-D3(BJ)": -4.1, "CCSD(T)": -6.6}, {"member": "Ta", "note": "[Ta(C₂H₃O₂)(OH)₅]⁻ + C₂H₄O₂ ⇌ [TaO(C₂H₃O₂)₂(OH)₂(H₂O)]⁻ + H₂O.", "ωB97M-V": 2.1, "PBE0-D3(BJ)": 2.9, "r²SCAN-D4": 2.5, "LC-ωPBE-D3(BJ)": 2.2}]}, {"quantity": "the product's shortest bond from the centre to that ligand, in Å", "methods_and_checks": ["B3LYP-D4 in C-PCM water, with no outer waters. Each species' form was chosen by ωB97M-V, allowing for outer waters, and so needn't be its lowest without them, or in another method."], "members": [{"member": "As", "note": "In [AsO(C₂H₃O₂)₂(OH)₂]⁻.", "B3LYP-D4": 1.99}, {"member": "Ta", "note": "In [TaO(C₂H₃O₂)₂(OH)₂(H₂O)]⁻.", "B3LYP-D4": 2.109}]}]}